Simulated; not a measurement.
{"formula": "Ba2LaInSe5", "space_group": "Cmc2_1", "property": "large polarons", "method": {"name": "r²SCAN+rVV10, by Fröhlich's model and Feynman's solution of it, from the band masses, the Born charges and the vibrations at Γ, with the response to a field in r²SCAN", "program": "dft", "known_error": "In our tests on six simple semiconductors and halides, the electrons' coupling lay within 20% of the value that follows from measurements in five (listed by Devreese, arXiv:cond-mat/0004497) and was half of it in CuCl (whose measured phonon we took from memory), and holes, edges of d or f bands and compounds of Pb, Bi or Po weren't tested."}, "notes": ["Spin–orbit coupling is left out. Where an edge is made of the levels of In or Se, other than s levels, it can change that carrier's mass severalfold, and the other values change with the mass.", "Masses are in electron masses, at the polar phonons' energy from each band edge, and α is the Fröhlich coupling. The model leaves out short-range forces, which can trap a carrier whatever its α.", "The remaining notes are on the crystal's structure and ground state.", "The gap in r²SCAN+rVV10 is typically 20 to 30% too narrow, by our tests."], "caution": "Some of these results are doubtful; see the notes after them.", "values": {"electron_frohlich_coupling": 1.16, "electron_polaron_binding_meV": 25, "electron_polaron_mass_m_e": 0.31, "hole_frohlich_coupling": 2.24, "hole_polaron_binding_meV": 48, "hole_polaron_mass_m_e": 1.5, "mean_longitudinal_polar_phonon_meV": 21}, "structure": {"cell": {"a": 4.371, "b": 19.093, "c": 13.319}, "sites": [["Ba", "4a", 0, 0.1147, 0], ["Ba", "4a", 0, 0.1285, 0.3655], ["La", "4a", 0, 0.2103, 0.6643], ["In", "4a", 0, 0.4501, 0.2454], ["Se", "4a", 0, 0.0451, 0.6343], ["Se", "4a", 0, 0.291, 0.015], ["Se", "4a", 0, 0.3175, 0.3191], ["Se", "4a", 0, 0.3615, 0.6805], ["Se", "4a", 0, 0.4945, 0.9179]], "relaxed_in": "r²SCAN+rVV10", "starting_structure": "a calculated one from the Alexandria database"}, "ground_state": {"method": "r²SCAN+rVV10", "program": "dft", "energy_above_hull_meV_per_atom": 3, "magnetic_order": "none"}, "notes_on_the_results": {"notes": ["ε∞ is 6.16 and ε₀ is 13.4, and 1/ε∞ − 1/ε₀, as a mean over directions, is 0.0879. The longitudinal polar modes that screen most lie between 15 and 29 meV.", "Electrons, at Γ: the conductivity mass is 0.25, and α uses ⟨√m⟩² = 0.26. Summed over the polar modes, α is 1.16, and with a mean phonon of 21 meV the length √(ħ/2mω) is 26.7 Å. The polaron is bound by 24.7 meV, and its mass is 0.31.", "Holes, at Γ: the conductivity mass is 0.75, and α uses ⟨√m⟩² = 1.0. Summed over the polar modes, α is 2.24, and with a mean phonon of 21 meV the length √(ħ/2mω) is 13.5 Å. The polaron is bound by 48.5 meV, and its mass is 1.5. With the band's anisotropy, the coupling adds to the polaron's mass, to first order, as α = 3.53 would in a round band. By direction and band, the masses run from about 0.22 to 2.8 or more, so one mass stands for them only roughly. The band is no ellipsoid, and by a rough estimate its warping could change the polaron's mass by a tenth to a fifth.", "Each band within 0.12 eV of an edge is calculated out to 0.4 Å⁻¹ from it, and interpolated smoothly between the calculated directions. The conductivity mass is from the carriers' mean squared speed in those bands, by Boltzmann's weights. Their kT is set to two fifths of the phonons' energy, so that a parabolic band's current would be carried at that energy.", "For the coupling and the range of masses, a band is taken as a parabola in each direction, which understates α and the polaron's mass where it flattens further out. Where it doesn't reach the phonons' energy, the parabola is fitted where it comes nearest to that, and is rough. In the coupling, a split-off band counts by its Boltzmann factor at 300 K, or is left out if it's over 0.04 eV away and flat in some direction. A polaron's mass is the conductivity mass times the factor that Feynman's whole solution gives for the ellipsoid that best fits its band.", "With so narrow a calculated gap, ε∞ and a light band's mass can be far off, and the polarons' values with them."]}, "run_times": {"this_property": ["r²SCAN+rVV10 finite-difference Γ-point phonons with their ground state (18 atoms, 81 k-points): 16 min on 16 vCPUs (Intel Xeon).", "r²SCAN DFPT permittivity and Born charges with their ground state (18 atoms, 81 k-points, further k-points of its own for the field's response): 3.5 min on 16 vCPUs (Intel Xeon).", "r²SCAN+rVV10 single point with band energies (18 atoms, 20 k-points, bands at 56 k-points): 54 s on 16 vCPUs (Intel Xeon).", "Together these used 5.5 vCPU-hours."]}}